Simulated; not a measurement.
{"formula": "CsBr", "space_group": "Fm-3m", "property": "Seebeck coefficient against doping and temperature", "of": {"carriers": "holes"}, "method": {"name": "Boltzmann equation at a constant relaxation time, on r²SCAN's bands with spin–orbit coupling and without rVV10", "program": "The DFT code and BoltzTraP2 26.3.1", "known_error": "In our only tests with gaps over 1 eV in r²SCAN, on three oxides and TiCoSb, whose gaps reach 2.2 eV, it fell short of all 14 measured coefficients, typically by a third."}, "notes": ["BoltzTraP2 interpolated the bands from 80 k-points that symmetry leaves distinct, and misses further points near the edges by about 1 meV.", "Each mass is that of one parabolic band with as many holes and the same conductivity or Seebeck coefficient.", "While one sign of carrier conducts, the coefficient depends on how the relaxation time changes with energy, and not on its length. The second set of values has scattering in proportion to the density of states, which in doped crystals missed measurements by more, nearly always falling short, and sometimes had the wrong sign.", "Doping only moves the Fermi level in the static crystal's bands, which is crude at 10²¹ per cm³. Phonon drag and polarons are left out, and whether the crystal can be so doped or so heated isn't calculated.", "The remaining notes are on the crystal's structure and ground state.", "The gap of a halide in r²SCAN+rVV10 is typically 25 to 35% too narrow, by our tests."], "caution": "Some of these results are doubtful; see the notes after them.", "values": {"net_doping_per_cm3": [1e+18, 1e+19, 1e+20, 1e+21], "seebeck_coefficient_microvolt_per_K": {"300 K": [760, 562, 364, 170], "600 K": [830, 632, 433, 237], "900 K": [867, 668, 470, 273]}, "seebeck_coefficient_with_scattering_by_density_of_states_microvolt_per_K": {"300 K": [723, 524, 328, 138], "600 K": [792, 594, 396, 199], "900 K": [835, 637, 439, 242]}, "conductivity_over_relaxation_time_1e18_per_ohm_m_s": {"300 K": [0.012, 0.12, 1.2, 11], "600 K": [0.0086, 0.086, 0.86, 8.1], "900 K": [0.0065, 0.065, 0.65, 6.2]}, "fermi_level_below_the_valence_band_top_eV": {"300 K": [-0.17, -0.11, -0.05, 0.02], "600 K": [-0.4, -0.28, -0.16, -0.03], "900 K": [-0.64, -0.47, -0.29, -0.1]}, "conductivity_mass_in_electron_masses": {"300 K": [2.4, 2.4, 2.4, 2.5], "600 K": [3.3, 3.3, 3.3, 3.5], "900 K": [4.3, 4.3, 4.3, 4.5]}, "seebeck_mass_in_electron_masses": {"300 K": [7.9, 7.9, 7.8, 7.3], "600 K": [6.8, 6.8, 6.7, 6.6], "900 K": [6.0, 6.0, 6.0, 5.9]}, "highest_power_factor_over_relaxation_time_1e10_W_per_m_K2_s": {"300 K": 32, "600 K": 46, "900 K": 46}, "doping_at_that_power_factor_per_cm3": {"300 K": 9e+20, "600 K": 1e+21, "900 K": 1e+21}, "seebeck_coefficient_at_that_power_factor_microvolt_per_K": {"300 K": 176, "600 K": 237, "900 K": 273}, "gap_of_these_bands_eV": 4.84}, "structure": {"cell": {"a": 7.223}, "sites": [["Cs", "4a", 0, 0, 0], ["Br", "4b", 0.5, 0.5, 0.5]], "relaxed_in": "r²SCAN+rVV10", "starting_structure": "a calculated one from the Materials Project"}, "ground_state": {"method": "r²SCAN+rVV10", "program": "dft", "energy_above_hull_meV_per_atom": 42, "magnetic_order": "none"}, "notes_on_the_results": {"notes": ["The bands have a gap of 4.84 eV, against a gap of 5.01 eV without spin–orbit coupling. Without spin–orbit coupling the ground state has a narrower gap, of 4.87 eV, but these bands' own was kept.", "Within 0.3 eV of their top, the valence bands have maxima at X (3 valleys), at Γ (one valley, shared by 2 bands) and at X (3 valleys, 0.17 eV lower). Valleys with a barrier of under 15 meV between them count as one.", "The highest power factor is sought among the dopings of 10¹⁷ to 10²¹ per cm³ that give the coefficient the carriers' own sign, and leave the Fermi level within 0.5 eV of the gap. At 600 and 900 K it is still rising at one of those limits.", "The remaining notes are on the crystal's structure and ground state.", "The crystal lies 42 meV per atom above another structure of this formula, a measured one (COD 9008788) in space group Pm-3m."]}, "run_times": {"this_property": ["r²SCAN single point, 2 runs (2 atoms): 5 s (5×5×5 k-mesh) and 5 s (432 k-points) on 4 vCPUs (AMD EPYC).", "r²SCAN single point with band energies, 2 runs (2 atoms, 5×5×5 k-mesh): 3 s (bands at 5 k-points) and 8 s (bands at 29 k-points) on 4 vCPUs (AMD EPYC).", "r²SCAN+SOC single point with band energies, 3 runs (2 atoms, 5×5×5 k-mesh): from 7 s (bands at 11 k-points) to 14 s (bands at 71 k-points) on 4 vCPUs (Intel Xeon), summing to 32 s.", "BoltzTraP2, band interpolation and Boltzmann transport (2 atoms, 5 bands, 80 irreducible k-points): 9 s on 4 vCPUs (AMD EPYC).", "BoltzTraP2, band interpolation and search for valleys (2 atoms, 5 bands, 80 irreducible k-points): 6 s on 4 vCPUs (AMD EPYC).", "Together these used 4.5 vCPU-minutes."]}}